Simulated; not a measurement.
{"material": "amorphous Si₃₆Al₃₅Hf₂₉ oxynitride with 20% N", "nominal_atomic_percent": {"Al": 13.16, "Hf": 10.91, "N": 12.48, "O": 49.91, "Si": 13.54}, "how_its_cells_were_made": "The learned potential PET-MAD-S 1.6 cooled 6 melts of about 101 atoms (starting temperature 4000 to 4400 K) at 88 to 98 K/ps, with its pressure corrected to DFT's, to 45% of their starting temperature, and then to 300 K in a few ps. VASP, in r²SCAN+rVV10 without spin, then relaxed each glass's atoms and volume at 0 K. Springs kept the hot anions from pairing. So fast a quench leaves more disorder than a real glass has, and the composition may really crystallise or unmix.", "cell": "Number 6 of 6. One cell's values scatter about the glass's.", "atoms_in_the_cell": {"Al": 13, "Hf": 11, "N": 13, "O": 50, "Si": 14}, "structure": {"method": "A learned potential's quench, last relaxed in r²SCAN+rVV10 by our DFT code.", "cubic_cell_side_angstrom": 10.653, "positions_angstrom": {"Al": [[6.71, 2.86, 5.61], [10.39, 9.93, 8.96], [1.16, 10.47, 0.53], [4.66, 9.42, 3.08], [7.68, 9.47, 3.75], [2.28, 9.21, 8.55], [2.96, 6.35, 8.81], [9.88, 2.92, 1.41], [7.36, 9.0, 9.28], [6.49, 8.08, 1.2], [1.81, 8.47, 4.48], [9.42, 3.36, 4.33], [8.22, 5.43, 1.73]], "Hf": [[8.67, 5.47, 7.01], [10.2, 7.76, 1.88], [8.53, 10.61, 1.3], [6.41, 2.11, 2.72], [1.01, 1.11, 6.01], [2.01, 4.52, 3.1], [9.05, 2.13, 7.44], [4.97, 3.7, 8.32], [9.97, 9.02, 6.55], [2.96, 7.56, 1.12], [7.36, 3.28, 10.45]], "N": [[3.03, 0.82, 5.39], [6.59, 10.2, 8.09], [10.21, 0.39, 7.38], [2.36, 2.37, 3.38], [0.82, 4.23, 9.57], [2.0, 5.37, 7.47], [9.12, 9.26, 2.68], [6.47, 4.7, 9.3], [2.74, 0.73, 1.03], [9.17, 4.37, 0.49], [6.65, 4.34, 1.75], [5.06, 2.74, 4.33], [7.16, 9.62, 0.34]], "O": [[0.37, 7.6, 3.84], [9.2, 4.95, 5.03], [1.45, 10.44, 9.44], [3.43, 3.4, 9.53], [3.94, 4.51, 2.41], [5.42, 10.18, 5.67], [7.75, 3.65, 6.8], [0.94, 5.37, 4.81], [7.33, 1.3, 6.28], [0.81, 9.74, 5.3], [3.38, 9.64, 7.32], [10.17, 3.9, 7.32], [8.71, 2.25, 9.33], [0.38, 1.49, 1.38], [7.95, 9.48, 5.58], [6.25, 8.65, 3.08], [0.04, 6.61, 0.24], [4.61, 0.54, 3.24], [6.33, 7.55, 9.63], [3.21, 4.84, 4.96], [2.44, 7.37, 5.7], [4.48, 9.38, 1.25], [10.14, 2.14, 5.33], [1.91, 3.51, 1.17], [1.67, 2.59, 7.27], [8.93, 8.93, 8.43], [10.05, 10.1, 0.06], [10.48, 3.6, 2.93], [4.66, 1.33, 7.44], [8.27, 2.08, 1.44], [7.71, 2.98, 4.14], [4.58, 5.93, 8.25], [5.07, 6.78, 1.55], [6.08, 2.16, 9.18], [9.66, 7.07, 5.88], [7.33, 0.44, 3.16], [0.72, 8.61, 7.92], [9.34, 5.84, 8.81], [1.36, 8.83, 1.28], [7.01, 6.51, 7.31], [4.47, 0.08, 9.74], [2.89, 5.7, 10.5], [3.15, 8.6, 3.36], [5.61, 5.5, 3.98], [7.95, 7.07, 1.25], [9.46, 6.09, 2.94], [5.35, 4.09, 6.32], [5.45, 1.51, 1.03], [1.95, 6.28, 2.23], [2.91, 7.94, 9.58]], "Si": [[1.95, 1.94, 1.81], [10.17, 5.32, 10.09], [1.05, 3.97, 7.88], [6.86, 10.38, 6.44], [4.34, 0.32, 0.69], [10.13, 6.26, 4.47], [2.3, 4.18, 10.38], [5.34, 5.3, 2.3], [5.53, 0.69, 8.71], [4.07, 0.11, 6.45], [4.78, 4.38, 4.8], [3.71, 1.62, 4.09], [2.17, 5.83, 5.86], [6.16, 6.26, 8.68]]}}, "density": {"method": "The volume that VASP's r²SCAN+rVV10 gave after the learned potential's quench.", "known_error": "It was 4% from the measured density (root mean square) in 45 oxide glasses and dense films.", "g_per_cm3": 5.07}, "thermal_conductivity": {"method": "Calculated by the harmonic theory of Allen and Feldman, in r²SCAN+rVV10 without spin, by our plane-wave PAW DFT code. That relaxed the cell's atoms again at its volume, to 0.003 eV/Å, and found its force constants by perturbation theory, at 500 eV and Γ. They were interpolated to 4×4×4 wavevectors, with the long-ranged forces of the Born charges. A mode's diffusivity sums its couplings to the others by the heat flux, and we gave that sum's delta function a Gaussian's standard deviation of 1.4 meV, which is four spacings of the lower half of the modes. The modes have Bose–Einstein statistics, and the structure is frozen at every temperature. Anharmonicity, the long free paths of sound waves, any electrons' heat and a film's interfaces are left out.", "known_error": "It usually reads low, and it failed its check on films. For about 55 bulk oxide glasses at room temperature, it gave a median 0.8 of the measured value, and 0.65 to 1.1 for eight in ten. About a quarter of those were measured as diffusivities, which we multiplied by our own heat capacities. For 19 oxide and nitride films the median was 0.8 too, but that range was 0.5 to 1.6, and it predicted the changes between one laboratory's films no better than assuming none. In–Zn and In–Ga–Zn oxides read 0.45 to 0.75, and no oxide of Hf or Zr could be checked. Other temperatures are nearly unchecked, and the cold values can be much lower still, as Si₃N₄'s was at 100 K.", "at_300_k_w_per_m_k": 0.834, "along_x_y_and_z_at_300_k_w_per_m_k": [0.813, 0.791, 0.898], "by_temperature_w_per_m_k": {"100 K": 0.349, "150 K": 0.522, "200 K": 0.656, "250 K": 0.757, "300 K": 0.834, "400 K": 0.938, "500 K": 1.0, "600 K": 1.04}}, "dielectric_response": {"method": "Perturbation theory in r²SCAN+rVV10 by our DFT code, on a shifted 2×2×2 mesh, with the ions' part from the harmonic modes at Γ. One soft mode can dominate that part in a cell.", "known_error": "These weren't themselves checked against measurements. In 356 oxide cells both constants were a median 2% above those of a method in VASP, whose static constant erred by about 25% against measured oxides. That one was 1.6 to 1.8 times too high for five of nine films with much La or Zr, and only 0.4 to 0.6 of the four highest measured constants, those of Nb₂O₅, SrTa₂O₆, LaLuO₃ and a bismuth borate.", "electronic_dielectric_constant": 3.46, "static_dielectric_constant": 10.4, "mean_born_charges_e": {"Al": 2.86, "Hf": 4.56, "N": -2.4, "O": -2.06, "Si": 3.34}}, "run_times": ["r²SCAN+rVV10 relaxation, perturbation theory with a field and Allen–Feldman sums in our DFT code (101 atoms): 576 s on 16 vCPUs (AMD EPYC)."]}